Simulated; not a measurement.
{"formula": "Ni2Rh6Pd", "space_group": "C2/m", "property": "plasma frequency and Fermi velocity", "method": {"name": "r²SCAN", "program": "The DFT code and BoltzTraP2 26.3.1", "known_error": "In our tests on 28 metals, its plasma frequencies missed the measured ones by 13% in the median and were mostly too high, most of all in the magnets Fe and FeSn, at 1.7 and 2.6 times the measured."}, "notes": ["BoltzTraP2 interpolated the bands from 11058 irreducible k-points. The sums over the Fermi surface are at 300 K, without spin–orbit coupling. The plasma frequency is Drude's, unscreened. All electrons are taken to have one mean free path λ, which isn't calculated. Correlations that make electrons heavier are left out.", "These are the figures of the magnetic order that is given, and can change much with that order.", "The remaining notes are on the crystal's structure and ground state.", "r²SCAN can give a metal moments that are too large, or that the real one lacks, and can choose the wrong order."], "values": {"plasma_frequency_eV": 4.61, "rms_fermi_velocity_1e5_m_per_s": 2.64, "resistivity_times_mean_free_path_1e-16_ohm_m2": 7.24, "lowest_plasma_frequency_eV": 4.49, "highest_plasma_frequency_eV": 4.75, "resistivity_times_mean_free_path_along_best_axis_1e-16_ohm_m2": 6.65, "resistivity_times_mean_free_path_along_worst_axis_1e-16_ohm_m2": 7.76, "spin_polarisation_of_current_percent": -27}, "structure": {"cell": {"a": 11.345, "b": 3.756, "c": 5.953, "beta": 108.87}, "sites": [["Ni", "4i", 0.4454, 0, 0.663], ["Rh", "4i", 0.1089, 0, 0.6571], ["Rh", "4i", 0.2246, 0, 0.3372], ["Rh", "4i", 0.3321, 0, 0.0011], ["Pd", "2a", 0, 0, 0]], "relaxed_in": "r²SCAN", "starting_structure": "a calculated one from the Alexandria database"}, "ground_state": {"method": "r²SCAN", "program": "dft", "energy_above_hull_meV_per_atom": 62, "magnetic_order": "ferromagnetic"}, "notes_on_the_results": {"notes": ["The plasma frequency is 4.75 eV along b, 4.57 at 8° from the normal to the bc plane and 4.49 at 8° from c, with a root mean square of 4.61.", "The resistivity times λ is 6.65 × 10⁻¹⁶ Ω m² along b, 7.40 at 5° from a and 7.76 at 5° from the normal to the ab plane, with a harmonic mean of 7.24.", "The mean plasma frequency is 2.78 eV for the majority spin and 3.67 eV for the minority spin, which add in squares. In these sums the two spins have 0.88 and 0.67 states per eV and atom, with root-mean-square velocities of 2.12 and 3.21 × 10⁵ m/s. With one relaxation time, the current's spin polarisation is 27%, in favour of the minority spin."]}, "run_times": {"this_property": ["r²SCAN single point with band energies, 46 runs (9 atoms, 960 k-points, spin-polarised): from 23 s (bands at 180 k-points) to 2.9 min (bands at 425 k-points) on 16 vCPUs, summing to 48 min.", "BoltzTraP2, band interpolation and Boltzmann transport, 3 runs (9 atoms, 24 bands): from 11 s (180 irreducible k-points) to 23 s (1,334 irreducible k-points) on 4 vCPUs (AMD EPYC), summing to 48 s.", "BoltzTraP2, band interpolation and Boltzmann transport, 2 runs (9 atoms, 24 bands): 49 s (3,630 irreducible k-points) and 5.2 min (11,058 irreducible k-points) on 32 vCPUs (AMD EPYC).", "Together these used 16 vCPU-hours."]}}